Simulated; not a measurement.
{"formula": "NaCuTiO3", "space_group": "Pnma", "property": "band gap", "method": {"name": "HSE06, without phonons or spin–orbit coupling, but for the values that name the coupling", "program": "dft", "known_error": "In our tests on 25 oxides of early transition metals to which it gave 2 to 4 eV, HSE06 missed the measured gap, mostly an edge of absorption, by 0.4 eV on average, and was usually too wide."}, "notes": ["HSE06's band edges were sought on its k-mesh, at points where the ground state's bands lie at or near their edges, and where its own levels pointed to a narrower gap. So a place that symmetry doesn't fix is usually taken from those bands, and is only rough.", "Coordinates of k are in the reciprocal axes of the conventional cell.", "The remaining notes are on the crystal's structure and ground state.", "r²SCAN binds monovalent Cu in oxides too weakly against divalent Cu and the metal, by about 0.1 eV for each Cu atom in our test against measurement. So it makes Cu₂O unstable against CuO and Cu, though the real one is stable."], "values": {"band_gap_eV": 2.94, "gap_type": "indirect", "valence_top_at": "near k = (0.06, 0.41, 0.37)", "conduction_bottom_at": "Γ", "least_direct_gap_eV": 3.19, "least_direct_gap_at": "near k = (0.11, 0.33, 0.42)", "band_gap_with_spin_orbit_eV": 2.93}, "structure": {"cell": {"a": 12.069, "b": 2.967, "c": 8.224}, "sites": [["Na", "4c", 0.2146, 0.25, 0.1223], ["Cu", "4c", 0.0887, 0.25, 0.4736], ["Ti", "4c", 0.0392, 0.25, 0.8312], ["O", "4c", 0.0529, 0.25, 0.259], ["O", "4c", 0.1465, 0.25, 0.6788], ["O", "4c", 0.4075, 0.25, 0.4682]], "relaxed_in": "r²SCAN", "starting_structure": "a calculated one from the Open Quantum Materials Database"}, "ground_state": {"method": "r²SCAN", "program": "dft", "energy_above_hull_meV_per_atom": 47, "band_gap_eV": 1.75, "magnetic_order": "none"}, "notes_on_the_results": {"notes": ["The gap with spin–orbit coupling is HSE06's, less the 0.01 eV that the coupling takes from the gap in r²SCAN on this structure."]}, "run_times": {"this_property": ["HSE06 single point with band energies (24 atoms, 32 k-points, bands at 8 k-points): 47 s on 16 vCPUs (Intel Xeon).", "r²SCAN+SOC single point with band energies (24 atoms, 32 k-points, with a search for the band edges over many further k-points): 31 s on 16 vCPUs (Intel Xeon).", "Together these used 21 vCPU-minutes.", "Of these, the runs added for a study of the band edges with spin–orbit coupling (methods run: r²SCAN+SOC) used 8.3 vCPU-minutes.", "A calculation may also rest on runs that weren't added for it."]}}